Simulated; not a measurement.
{"series": "β-Hydride elimination from O2CH in MMe3(O2CH), in the gas", "what_changes": "the central atom, M", "about": "These values are gathered from the members' own records, and the series may have further members that aren't given here. A pair of members is compared in the methods that have both. The methods disagree on it if two put it in opposite orders, each by more than any stated margin, and it's otherwise too close to tell if one is within that margin. Signs are counted likewise. A percentage is null where the mean size is within the margin. Agreement between methods doesn't show that they're right.", "quantities": [{"quantity": "the reaction's enthalpy at 298 K, in kJ/mol", "methods_and_checks": ["Single points, in Gaussian bases, on PBE0-D3(BJ) structures, with shared vibrational and spin–orbit terms. CCSD(T) is in a triple-zeta basis, with MP2's correction to quadruple zeta. A member may never have been made. The check that follows covers only the members that are marked as within it. On 16 measured enthalpies of reductive elimination (of H2, CH4, SiH4 or a halogen, mostly from groups 13 and 14), ωB97M-V is off by a mean of 11 kJ/mol (3.7%), and passes the marks that were set beforehand."], "members": [{"member": "SiMe3(O2CH)", "ωB97M-V": 87.9, "PBE0-D3(BJ)": 83.3, "r²SCAN-D4": 79.5, "ωB97M(2)": 79.6, "CCSD(T)": 83.6}, {"member": "GeMe3(O2CH)", "ωB97M-V": 44.6, "PBE0-D3(BJ)": 42.3, "r²SCAN-D4": 38.0, "ωB97M(2)": 39.1, "CCSD(T)": 40.8}, {"member": "SnMe3(O2CH)", "ωB97M-V": 52.9, "PBE0-D3(BJ)": 50.8, "r²SCAN-D4": 50.2, "ωB97M(2)": 48.4, "CCSD(T)": 50.5}], "agreement": {"margin": 4.0, "all methods": {"on_each_member's_sign": {"agree": 3, "disagree": 0}, "on_each_pair's_order": {"agree": 3, "disagree": 0}}, "PBE0-D3(BJ) against ωB97M-V": {"on_each_member's_sign": {"agree": 3, "disagree": 0}, "on_each_pair's_order": {"agree": 3, "disagree": 0}, "mean_difference": -3.0, "mean_absolute_difference_as_percent_of_the_mean_size": 4.9, "mean_absolute_difference_in_changes_between_members_as_percent_of_their_mean_size": 5.8}, "r²SCAN-D4 against ωB97M-V": {"on_each_member's_sign": {"agree": 3, "disagree": 0}, "on_each_pair's_order": {"agree": 3, "disagree": 0}, "mean_difference": -5.9, "mean_absolute_difference_as_percent_of_the_mean_size": 9.5, "mean_absolute_difference_in_changes_between_members_as_percent_of_their_mean_size": 13.2}, "ωB97M(2) against ωB97M-V": {"on_each_member's_sign": {"agree": 3, "disagree": 0}, "on_each_pair's_order": {"agree": 3, "disagree": 0}, "mean_difference": -6.1, "mean_absolute_difference_as_percent_of_the_mean_size": 9.9, "mean_absolute_difference_in_changes_between_members_as_percent_of_their_mean_size": 8.8}, "CCSD(T) against ωB97M-V": {"on_each_member's_sign": {"agree": 3, "disagree": 0}, "on_each_pair's_order": {"agree": 3, "disagree": 0}, "mean_difference": -3.5, "mean_absolute_difference_as_percent_of_the_mean_size": 5.7, "mean_absolute_difference_in_changes_between_members_as_percent_of_their_mean_size": 4.4}}}, {"quantity": "the saddle point's enthalpy over the separate reactants at 298 K, in kJ/mol", "methods_and_checks": ["Single points, in Gaussian bases, on PBE0-D3(BJ) structures, with shared vibrational and spin–orbit terms. CCSD(T) is in a triple-zeta basis, with MP2's correction to quadruple zeta. A member may never have been made. The check that follows covers only the members that are marked as within it. A check on 9 measured activation energies (of β-hydride elimination from alkyls of B, Al and Ga, and of the decay of SiH4, Si2H6 and GeH4) missed its marks, as only 5 gave a saddle in PBE0. With ωB97M-V added for such saddles, 9 of the same cases give one, and ωB97M-V is off by a mean of 10 kJ/mol (6.3%), and most on Si2H6, whose saddle lies under its products. Its changes between like molecules are 83% off, and too few are clear for a verdict."], "members": [{"member": "SiMe3(O2CH)", "ωB97M-V": 234.9, "PBE0-D3(BJ)": 218.9, "r²SCAN-D4": 211.5, "ωB97M(2)": 235.9, "CCSD(T)": 240.7}, {"member": "GeMe3(O2CH)", "ωB97M-V": 201.9, "PBE0-D3(BJ)": 186.1, "r²SCAN-D4": 176.8, "ωB97M(2)": 203.9, "CCSD(T)": 206.7}, {"member": "SnMe3(O2CH)", "ωB97M-V": 169.1, "PBE0-D3(BJ)": 152.4, "r²SCAN-D4": 143.2, "ωB97M(2)": 170.2, "CCSD(T)": 171.1}], "agreement": {"margin": 4.0, "all methods": {"on_each_member's_sign": {"agree": 3, "disagree": 0}, "on_each_pair's_order": {"agree": 3, "disagree": 0}}, "PBE0-D3(BJ) against ωB97M-V": {"on_each_member's_sign": {"agree": 3, "disagree": 0}, "on_each_pair's_order": {"agree": 3, "disagree": 0}, "mean_difference": -16.2, "mean_absolute_difference_as_percent_of_the_mean_size": 8.0, "mean_absolute_difference_in_changes_between_members_as_percent_of_their_mean_size": 1.4}, "r²SCAN-D4 against ωB97M-V": {"on_each_member's_sign": {"agree": 3, "disagree": 0}, "on_each_pair's_order": {"agree": 3, "disagree": 0}, "mean_difference": -24.8, "mean_absolute_difference_as_percent_of_the_mean_size": 12.3, "mean_absolute_difference_in_changes_between_members_as_percent_of_their_mean_size": 3.8}, "ωB97M(2) against ωB97M-V": {"on_each_member's_sign": {"agree": 3, "disagree": 0}, "on_each_pair's_order": {"agree": 3, "disagree": 0}, "mean_difference": 1.37, "mean_absolute_difference_as_percent_of_the_mean_size": 0.7, "mean_absolute_difference_in_changes_between_members_as_percent_of_their_mean_size": 1.5}, "CCSD(T) against ωB97M-V": {"on_each_member's_sign": {"agree": 3, "disagree": 0}, "on_each_pair's_order": {"agree": 3, "disagree": 0}, "mean_difference": 4.2, "mean_absolute_difference_as_percent_of_the_mean_size": 2.1, "mean_absolute_difference_in_changes_between_members_as_percent_of_their_mean_size": 5.8}}}]}